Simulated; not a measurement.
{"formula": "Cs2TlTiOF5", "space_group": "I4mm", "property": "orbital make-up of the electronic states", "method": {"name": "r²SCAN, with Löwdin's projections of the states", "program": "our DFT code", "known_error": "In our tests on 61 crystals, our DFT code and VASP agreed within 0.05 eV on a centre and 1 point on a share nine times in ten, but another choice of orbitals often changes a share by 10 to 60% of itself, and typically moves a centre by 0.1 eV, or by 0.3 for an early metal's d and 0.7 for a metal's p."}, "notes": ["Our DFT code projects the states on free atoms' orbitals, made orthogonal by Löwdin's method, and our own script averages over energy, so counts and shares are approximate.", "A shell's centre is the mean energy of the middle 80% of its filled states, over all its element's atoms, and its marks are the means around their 10% and 90% points. Its count includes its share of the bonds, so a formally empty shell has one too.", "What a shell has below the lowest energy that is counted, as in the 2s bands of N, O and F, is left out, so its count can be short.", "Energies are from the valence-band top, and states are counted down to −12 eV, or −17 for Cs 5p and Tl 6s. A shell may have gaps between its marks, so its centre is a mean and needn't be a level. Weight in a distant band can pull a mark far out, and the centre too.", "The shares of the highest filled and the lowest empty state are means over any states that are degenerate with them. Those within 0.3 eV can differ, since a flatter band nearby can outweigh that state.", "The rest of the states lies in shells that aren't named, such as most elements' outer s, or in no orbital, as between the atoms. Most metals' empty p shells aren't projected on, so their neighbours' counts and shares take in part of that weight.", "The empty d shell of Cs isn't projected on, so the other atoms' shares take in part of that weight.", "These states are calculated without spin–orbit coupling, which would split Cs 5p and Tl 6p.", "The remaining notes are on the crystal's structure and ground state.", "In a wide-gap oxide of Ti, V, Nb, Ta, Mo or W, the gap in r²SCAN is typically 0 to 15% below the measured edge of absorption, by our tests."], "structure": {"cell": {"a": 6.54, "c": 9.185}, "sites": [["Cs", "4b", 0, 0.5, 0], ["Tl", "2a", 0, 0, 0.2447], ["Ti", "2a", 0, 0, 0.7647], ["O", "2a", 0, 0, 0.9504], ["F", "2a", 0, 0, 0.5365], ["F", "8c", 0.2083, 0.2083, 0.741]], "relaxed_in": "r²SCAN", "starting_structure": "a calculated one from the Open Quantum Materials Database"}, "values": {"filled_shells": {"Cs 5p": {"electrons_per_atom": 5.9, "centre_eV": -6.53, "lower_mark_eV": -6.8, "upper_mark_eV": -5.6}, "Tl 6s": {"electrons_per_atom": 1.8, "centre_eV": -2.33, "lower_mark_eV": -5.3, "upper_mark_eV": -0.2}, "Tl 6p": {"electrons_per_atom": 0.5, "centre_eV": -4.03, "lower_mark_eV": -6.7, "upper_mark_eV": -1.5}, "Ti 3d": {"electrons_per_atom": 1.9, "centre_eV": -3.14, "lower_mark_eV": -4.8, "upper_mark_eV": -0.8}, "O 2p": {"electrons_per_atom": 4.8, "centre_eV": -1.21, "lower_mark_eV": -3.0, "upper_mark_eV": -0.6}, "F 2p": {"electrons_per_atom": 5.7, "centre_eV": -3.15, "lower_mark_eV": -4.5, "upper_mark_eV": -1.7}}, "shares_within_0.3_eV_of_the_valence_band_top_percent": {"Tl 6s": 34, "O 2p": 29, "F 2p": 27, "Ti 3d": 4, "Tl 6p": 1, "the rest": 5}, "shares_within_0.3_eV_of_the_conduction_band_bottom_percent": {"Ti 3d": 85, "F 2p": 11, "Tl 6p": 1, "the rest": 3}, "shares_of_the_highest_filled_state_percent": {"Tl 6s": 35, "F 2p": 30, "O 2p": 27, "Ti 3d": 3, "the rest": 5}, "shares_of_the_lowest_empty_state_percent": {"Ti 3d": 85, "F 2p": 10, "the rest": 5}}, "ground_state": {"method": "r²SCAN", "program": "our DFT code", "energy_above_hull_meV_per_atom": 0, "magnetic_order": "none"}, "notes_on_the_results": {"notes": ["The highest energy at which Cs 5p holds most of the states is −6.22 eV, and the next band begins 0.85 eV above that."]}, "run_times": {"this_property": ["Our DFT code, r²SCAN single point with density of states (10 atoms, 6×6×6 k-mesh, 12×12×12 k-mesh for the density of states): 21 s on 16 vCPUs (Intel Xeon)."]}}